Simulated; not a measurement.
{"formula": "Pb2CoTeO6", "space_group": "R-3", "property": "refractive index and optical absorption", "method": {"name": "r²SCAN+U by independent particles, moved to HSE06's gap, without excitons, local fields, phonons or spin–orbit coupling", "program": "dft", "known_error": "We have no test on magnets, and in our tests on 54 other crystals with direct gaps over 1.2 eV, it missed the refractive index measured below the gap by 3% on average."}, "notes": ["The onsets share the error of HSE06's gap. In our tests on 44 magnetic insulators of 3d metals, HSE06 missed the measured gap, mostly an edge of absorption, by 0.7 eV on average, and was usually too wide.", "The remaining notes are on the crystal's structure and ground state.", "In our tests on oxides, the gap in r²SCAN with a U missed measured ones by 0.5 eV on average, and was about as often too wide as too narrow.", "r²SCAN+U can choose the wrong magnetic order, or give one to a crystal that really has none."], "caution": "Some of these results are doubtful; see the notes after them.", "values": {"refractive_index_at_long_wavelengths": 2.28, "electronic_permittivity": 5.2, "refractive_index_at_589_nm": 2.36, "refractive_index_at_589_nm_by_polarisation": {"across c": 2.36, "along c": 2.35}, "birefringence_at_long_wavelengths": 0.009, "birefringence_at_589_nm": 0.012, "abbe_number": 23, "onset_of_direct_absorption_at_1_per_μm_eV": 4.06, "onset_above_band_gap_eV": 0.7, "onset_of_direct_absorption_at_10_per_μm_eV": 4.37, "direct_absorption_at_589_nm_per_μm": 0, "efficiency_of_an_ideal_solar_cell_0.5_μm_thick_by_direct_absorption_percent": 0.1}, "structure": {"cell": {"a": 5.706, "c": 13.754}, "sites": [["Pb", "6c", 0, 0, 0.2529], ["Co", "3a", 0, 0, 0], ["Te", "3b", 0, 0, 0.5], ["O", "18f", 0.0192, 0.4615, 0.2481]], "relaxed_in": "r²SCAN+U (U = 2.3 eV on Co)", "starting_structure": "a calculated one from the Materials Project"}, "ground_state": {"method": "r²SCAN+U", "program": "dft", "energy_above_hull_meV_per_atom": 28, "magnetic_order": "antiferromagnetic"}, "notes_on_the_results": {"notes": ["Every transition is moved up by 0.80 eV, which makes the least direct gap 3.51 eV, as in HSE06. The band gap in HSE06 is 3.36 eV, and without phonons nothing is absorbed between the two.", "The transition across r²SCAN+U's least direct gap is forbidden or nearly so: its Kane energy 2|p|²/m is under 0.01 eV. The first transition at that point whose mean Kane energy is 1 eV or more lies 1.50 eV higher.", "Direct absorption that is under 1 per μm, but can still matter in a thick piece, begins at the least direct gap of 3.51 eV.", "Some polarisation reaches 1 per μm at 3.99 eV, and at 4.16 eV all of them do, a spread of 0.17 eV. By axis, it is first reached at 4.02 eV across c and 4.14 eV along c.", "Up to 11 eV, the mean ε₂, smoothed, has a peak of 7.7 at 6.9 eV.", "In a magnet one shift for all transitions is crude, and those within an ion's own shell, which colour many such crystals, are missing. Its magnetic order, with its orbitals, has less symmetry than the given structure, and so adds to any difference between polarisations. Domains, or warmth, would average that part out. If p, d or f levels of Pb and Te form a band edge, spin–orbit coupling mixes them, which can brighten a weak or forbidden transition, though not one that parity forbids, and can shrink the spread between polarisations.", "The order of its spins splits polarisations that the given structure makes alike, so the spread of the onsets is unsure, and the birefringence may owe something to that order.", "The remaining notes are on the crystal's structure and ground state.", "In its magnetic order, a distortion shifts atoms by up to 0.01 Å, which is averaged out in the structure that is given."]}, "run_times": {"this_property": ["HSE06 single point with band energies (20 atoms, 36 k-points, bands at 10 k-points, spin-polarised): 96 s on 16 vCPUs (AMD EPYC).", "r²SCAN+U single point with independent-particle optics, 2 runs (20 atoms, 162 k-points, spin-polarised): 1.8 min (1 k-point for the optics, 41 empty bands) and 33 min (68 empty bands) on 16 vCPUs (AMD EPYC).", "Together these used 9.7 vCPU-hours."]}}